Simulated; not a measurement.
{"formula": "Cs2MgZnP2", "space_group": "Ibam", "property": "electric field gradients and quadrupole couplings", "method": {"name": "r²SCAN+rVV10", "program": "dft", "known_error": "In our tests on 74 crystals, 83 quadrupole couplings of various elements lay typically 10% from the measured ones, and within 25% four times in five, though small ones can be far off."}, "notes": ["The gradients are for atoms at rest. Vzz is the tensor's principal value of largest size. A coupling is the size of eQVzz/h, for the isotope's tabulated quadrupole moment Q (Stone, IAEA, INDC(NDS)-0833, 2021)."], "caution": "Some of these results are doubtful; see the notes after them.", "structure": {"cell": {"a": 6.154, "b": 17.045, "c": 6.194}, "sites": [["Cs", "8j", 0.2459, 0.3237, 0], ["Mg", "4a", 0, 0, 0.25], ["Zn", "4b", 0.5, 0, 0.25], ["P", "8j", 0.2386, 0.5794, 0]], "relaxed_in": "r²SCAN+rVV10", "starting_structure": "a calculated one from the Alexandria database"}, "values": {"sites": {"Cs": {"Vzz_1e21_V_per_m2": 2.24, "asymmetry": 0.7, "isotope": "133Cs", "quadrupole_coupling_size_MHz": 0.186, "highest_NQR_line_MHz": 0.038}, "Mg": {"Vzz_1e21_V_per_m2": 0.83, "asymmetry": 0.47, "isotope": "25Mg", "quadrupole_coupling_size_MHz": 3.98, "highest_NQR_line_MHz": 1.15}, "Zn": {"Vzz_1e21_V_per_m2": -1.0, "asymmetry": 0.81, "Vzz_axis": "along a", "isotope": "67Zn", "quadrupole_coupling_size_MHz": 2.94, "highest_NQR_line_MHz": 0.803}, "P": {"Vzz_1e21_V_per_m2": -2.3, "asymmetry": 0.49}}}, "ground_state": {"method": "r²SCAN+rVV10", "program": "dft", "energy_above_hull_meV_per_atom": 15, "magnetic_order": "none"}, "notes_on_the_results": {"notes": ["Where the asymmetry is near 1, Vzz's sign and axis say little.", "The remaining notes are on the crystal's structure and ground state.", "At its size, the gap in r²SCAN+rVV10 is typically 20 to 40% too narrow, by our tests, and can be under half the real one."]}, "run_times": {"this_property": ["r²SCAN+rVV10 single point with electric field gradients (12 atoms, 120 k-points): 56 s on 4 vCPUs (Intel Xeon)."]}}